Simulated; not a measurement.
{"series": "WO2F2* → WO2F* + F* on tetragonal WSi₂(112)", "what_changes": "the layer that covers the face", "about": "These values are gathered from the members' own records, and the series may have further members that aren't given here. A pair of members is compared in the methods that have both. The methods disagree on it if two put it in opposite orders, each by more than any stated margin, and it's otherwise too close to tell if one is within that margin. Signs are counted likewise. A percentage is null where the mean size is within the margin. Agreement between methods doesn't show that they're right.", "quantities": [{"quantity": "the top above the free molecule, in eV", "methods_and_checks": ["Plane-wave PAW DFT. rev-vdW-DF2 made the structures and vibrations, from starts that learned potentials proposed, and r²SCAN+rVV10, optB88-vdW and RPBE are single points on those structures. optB88-vdW is close kin to rev-vdW-DF2, so their agreement shows little. RPBE has no dispersion, so it binds large fragments too weakly, to the slab and to each other. A star marks what is adsorbed. Energies are electronic, with no zero-point energy unless they say so. PET-MAD ran with D3 dispersion. A covered cell keeps its whole layer, and no barrier to getting through that is counted. Against 15 barriers of small molecules on Ru, Rh, Ir and NiAl, derived from measurements (three are those of functionals that match molecular beams, one of them RPBE), the mean absolute error was 0.41 eV (46% of the mean size) in rev-vdW-DF2, 0.50 (55%) in r²SCAN+rVV10, 0.35 (39%) in optB88-vdW and 0.16 (18%) in RPBE. On average rev-vdW-DF2 put the 7 from the gas 0.56 eV (77%) too low, the 5 splittings on the surface 0.29 eV (31%) too low and the 3 recombinations 0.28 eV (22%) too high. In rev-vdW-DF2, 29 differences between them of over 0.2 eV (0.87 on average) were 58% off, and 86% had the right sign. So rev-vdW-DF2 missed our pass mark (0.2 eV and 25%, with differences under 50% off and 85% right in sign). RPBE met it. Trends between faces are barely tested. No measured case had a halogen, a precursor or a large ligand, or was on Mo or a silicide. That check is of clean faces. Among spectators only two values were checked, water's binding among O on Ru and CO's barrier to burning among O on Rh (with 0.44 of a layer, against the measured 0.5), and the mean absolute error was 0.18 eV (20% of the mean size) in rev-vdW-DF2, 0.33 (37%) in r²SCAN+rVV10, 0.18 (21%) in optB88-vdW and 0.27 (30%) in RPBE. These are too few for a pass."], "members": [{"member": "none", "rev-vdW-DF2": -2.62, "r²SCAN+rVV10": -3.04, "optB88-vdW": -2.68, "RPBE": -1.34}, {"member": "O*, 6 in the cell, or 4.8 a nm²", "note": "Its own record lists doubts.", "rev-vdW-DF2": -2.84, "r²SCAN+rVV10": -3.31, "optB88-vdW": -2.99, "RPBE": -1.3}], "agreement": {"margin": 0.05, "all methods but RPBE": {"on_each_member's_sign": {"agree": 2, "disagree": 0}, "on_each_pair's_order": {"agree": 1, "disagree": 0}}, "all methods": {"on_each_member's_sign": {"agree": 2, "disagree": 0}, "on_each_pair's_order": {"agree": 0, "disagree": 0, "too_close_to_tell": 1}}, "r²SCAN+rVV10 against rev-vdW-DF2": {"on_each_member's_sign": {"agree": 2, "disagree": 0}, "on_each_pair's_order": {"agree": 1, "disagree": 0}, "mean_difference": -0.445, "mean_absolute_difference_as_percent_of_the_mean_size": 16.3, "mean_absolute_difference_in_changes_between_members_as_percent_of_their_mean_size": 22.7}, "optB88-vdW against rev-vdW-DF2": {"on_each_member's_sign": {"agree": 2, "disagree": 0}, "on_each_pair's_order": {"agree": 1, "disagree": 0}, "mean_difference": -0.105, "mean_absolute_difference_as_percent_of_the_mean_size": 3.8, "mean_absolute_difference_in_changes_between_members_as_percent_of_their_mean_size": 40.9}, "RPBE against rev-vdW-DF2": {"on_each_member's_sign": {"agree": 2, "disagree": 0}, "on_each_pair's_order": {"agree": 0, "disagree": 0, "too_close_to_tell": 1}, "mean_difference": 1.41, "mean_absolute_difference_as_percent_of_the_mean_size": 51.6, "mean_absolute_difference_in_changes_between_members_as_percent_of_their_mean_size": 118.2}}}]}